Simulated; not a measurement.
{"formula": "MnHfTaO6", "space_group": "P4_2nm", "property": "lattice thermal conductivity", "of": {"temperature_K": 300}, "method": {"name": "harmonic phonons by finite displacements in r²SCAN+U", "program": "Our DFT code for the forces and phonopy 4.13 for the interpolation, with our own scripts for the force constants and sums", "known_error": "In our tests of r²SCAN, 11 of 136 crystals with a measured structure had an imaginary mode, and in 7 crystals whose lowest mode was at 20i to 73i cm⁻¹, VASP's lay within 9 cm⁻¹ of it."}, "notes": ["Its magnetic state has less symmetry than its space group, as has any distortion that comes with it, which can split modes, and where it makes two kinds of one named point, the softer is listed.", "The values leave out spin–orbit coupling.", "The remaining notes are on the crystal's structure and ground state.", "In our tests on oxides, the gap in r²SCAN with a U missed measured ones by 0.5 eV on average, and was about as often too wide as too narrow.", "r²SCAN+U can choose the wrong magnetic order, or give one to a crystal that really has none."], "caution": "Some of these results are doubtful; see the notes after them.", "values": {"conductivity_W_per_m_K": null}, "structure": {"cell": {"a": 4.782, "c": 9.186}, "sites": [["Mn", "2a", 0, 0, 0], ["Hf", "2a", 0, 0, 0.3327], ["Ta", "2a", 0, 0, 0.6655], ["O", "4c", 0.1899, 0.1899, 0.5096], ["O", "4c", 0.1883, 0.1883, 0.8368], ["O", "4c", 0.1994, 0.1994, 0.1625]], "relaxed_in": "r²SCAN+U (U = 1.7 eV on Mn)", "starting_structure": "a calculated one from the Alexandria database"}, "ground_state": {"method": "r²SCAN+U", "program": "our DFT code", "energy_above_hull_meV_per_atom": 39, "magnetic_order": "antiferromagnetic"}, "notes_on_the_results": {"notes": ["No conductivity was calculated, since the Boltzmann equation needs every phonon to be real.", "There are imaginary modes at 4 of the 8 wavevectors that were calculated. The lowest calculated mode is 162i cm⁻¹ at M. It has 95% of its kinetic energy on O. O moves furthest. So the crystal would distort at 0 K, unless zero-point motion prevents it. Heat can make such a structure stable, which harmonic phonons can't show."]}, "run_times": {"this_property": ["Our DFT code, r²SCAN+U single point, 245 runs (spin-polarised): from 30 s (36 atoms, 64 k-points) to 8.0 min (72 atoms, 32 k-points) on 16 vCPUs, summing to 9.5 h.", "Our DFT code, PBEsol+U single point, 2 runs (36 atoms, 24 k-points, spin-polarised): 46 to 56 s each on 4 vCPUs (Intel Xeon).", "Our DFT code, PBEsol+U single point (36 atoms, 90 k-points, spin-polarised): 44 s on 16 vCPUs (Intel Xeon).", "Our DFT code, PBEsol+U search for the lowest filling of the orbitals (36 atoms, 12 k-points, spin-polarised, light settings): 39 s on 4 vCPUs (Intel Xeon).", "Our DFT code, PBEsol+U relaxation (36 atoms, 24 k-points, spin-polarised, 8 steps): 44 s on 16 vCPUs (Intel Xeon).", "Our DFT code, PBEsol+U single point with band energies, 3 runs (36 atoms, 90 k-points, spin-polarised): from 36 s (bands at 10 k-points) to 88 s (bands at 31 k-points) on 16 vCPUs (Intel Xeon), summing to 3.5 min.", "Our DFT code, PBEsol+U DFPT permittivity and Born charges with their ground state (36 atoms, 60 k-points, further k-points of its own for the field's response, spin-polarised): 2.8 min on 16 vCPUs (Intel Xeon).", "phonopy, phonon spectrum and thermal properties from given force constants (18 atoms): 7 s on 4 vCPUs (AMD EPYC).", "phonopy, phonon density of states from given force constants (18 atoms): 4 s on 4 vCPUs (AMD EPYC).", "Together these used 154 vCPU-hours."]}}